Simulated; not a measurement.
{"material": "amorphous As₂₂Ge₆Te₇₂", "family": "selector and phase-change alloys", "design": {"base": "Te", "second": "As", "second_percent": 22, "third": "Ge", "third_percent": 6, "fourth": null, "fourth_percent": 0}, "nominal_atomic_percent": {"As": 22.0, "Ge": 6.0, "Te": 72.0}, "method": "One cell of this glass, which learned potentials quenched from the melt and DFT then relaxed. One cell's values scatter about the glass's. The melts were cooled under a load, which was chosen to bring six trial glasses near their measured densities. So fast a quench leaves more disorder than a real glass has, and the composition may really crystallise or unmix. The cells were relaxed in r²SCAN+rVV10 at one k-point, without spin, first by VASP and then more tightly by our DFT code, which moved this cell's atoms by up to 0.96 Å. The density, the neighbours, the spectrum and HSE06's levels are our DFT code's, of the cells as it left them. The moduli, the formation energy and any dielectric constant are VASP's, of the cells as VASP had left them. A cell counts as relaxed if no force is over 0.15 eV/Å. A learned potential proposes how the ions follow a strain or a field, and directions in which it slides are pinned. That can leave one cell's modulus a fifth too high. The moduli are Voigt's averages, an upper bound. Neighbours are counted within 0.4 Å of the sum of their covalent radii but not across four-membered rings, and their means are over the atoms. The mean bond length averages each kind of bond's median. The formation energy is from the elements' crystals and molecules, whose runs had their own cutoff and k-meshes, with no correction. The electrons' responses are plain r²SCAN's. The spectrum is our DFT code's, of independent electrons on a 2×2×2 mesh, with the empty bands raised by HSE06's shift. Tauc's line is fitted where α is 100,000 to 400,000 per cm. The index is at 1550 nm, from that spectrum alone. The index leaves out the defects' absorption, below the Tauc gap or under 0.25 eV in r²SCAN. From that cut up to the foot of the range of Tauc's fit, or to 0.2 eV above the cut if that is higher, ε₂ is capped by a curve of Tauc's form, (1 − cut/E)², which is scaled to meet the spectrum there, so that ε₂ falls to zero with no step. That shape is a choice. The cut, and the share of ε₂ that the cap keeps, are the whole glass's. A nearly gapless cell's index can be a fifth from the others'. In plain r²SCAN this cell's gap is 0.63 eV at Γ, but 0.55 eV on the spectrum's mesh, so a gap at Γ overstates its band gap.", "check_against_measurements": {"summary": "Against measurements on chalcogenide films and glasses, this method's mean error, and its root-mean-square error in a change, were: density 3% low and 4% (32 cases, and 1 with no value); Young's modulus 14% low and 20% (32 cases); index 7% high and 11% (18 cases); dielectric constant κ 4% high and 24% (8 cases, and 2 with no value); Tauc gap 22% low and 29% (27 cases). Over amorphous materials of all sorts, they were 1% high and 2% for 50 bond lengths, and 1% high and 13% for 53 coordination numbers. Between like materials the Tauc gap did no better than predicting no change. There were too few cases to judge dielectric constant κ. No formation energy or thermal conductivity was compared. The check didn't have the cap on the spectrum, or our DFT code's relaxation, spectra and levels, so the errors with those are untested.", "properties": {"density": {"bar": "met", "least_change_taken_as_resolved": "10%"}, "Young's modulus": {"bar": "missed, with an error in a change of 20%, against a bar of 13% and 44% for predicting no change", "least_change_taken_as_resolved": "22%"}, "refractive index": {"bar": "missed, with an error in a change of 11%, against a bar of 3.5% and 22% for predicting no change", "least_change_taken_as_resolved": "13%"}, "mean bond length": {"bar": "missed, with an error in a change of 2.7% among films, against a bar of 2% and 22% for predicting no change", "least_change_taken_as_resolved": "4%"}, "mean coordination number": {"bar": "missed, with an error in a change of 13% (15% among films), against a bar of 10% and 69% for predicting no change", "least_change_taken_as_resolved": "17%"}}, "failed": {"Tauc gap, between like materials": "an error in a change of 29%, against a bar of 9% and 24% for predicting no change"}}, "atoms_in_the_cell": {"As": 22, "Ge": 6, "Te": 72}, "density_g_per_cm3": 5.395, "youngs_modulus_gpa": null, "mean_coordination": 2.42, "mean_bond_length_angstrom": 2.682, "formation_energy_ev_per_atom": 0.109, "refractive_index": 4.162, "tauc_gap_ev": 0.755, "bulk_modulus_gpa": null, "shear_modulus_gpa": null, "electronic_dielectric_constant": 15.382, "hse06_gap_between_levels_at_gamma_ev": 0.955, "failures": [], "structure_from_the_learned_potential": {"cubic_cell_side_angstrom": 14.885, "positions_angstrom": {"As": [[6.718, 6.702, 12.968], [8.908, 9.896, 8.472], [8.706, 4.301, 1.683], [10.294, 5.35, 11.884], [3.779, 14.613, 13.697], [0.779, 6.285, 13.234], [4.946, 2.813, 6.06], [10.438, 6.726, 3.267], [14.193, 5.895, 3.681], [6.506, 12.156, 0.545], [7.331, 2.593, 5.575], [13.562, 6.856, 1.449], [7.403, 3.214, 14.783], [4.654, 0.363, 5.887], [11.494, 10.048, 12.941], [13.352, 4.709, 9.574], [3.741, 14.691, 8.1], [7.983, 4.741, 6.67], [4.925, 3.489, 8.481], [10.196, 0.265, 6.374], [1.852, 7.557, 1.959], [1.037, 2.39, 0.298]], "Ge": [[10.455, 12.776, 10.985], [14.083, 1.02, 14.223], [4.17, 5.661, 10.728], [0.682, 12.362, 0.138], [14.558, 4.198, 14.061], [1.681, 1.083, 8.1]], "Te": [[0.087, 7.125, 6.732], [2.012, 9.359, 9.785], [12.083, 6.186, 5.22], [1.412, 11.605, 8.185], [14.159, 10.299, 12.116], [3.134, 6.371, 3.935], [10.866, 2.853, 6.176], [5.675, 6.036, 6.403], [5.721, 4.246, 12.275], [8.473, 9.282, 13.104], [2.91, 6.254, 14.803], [8.489, 10.482, 1.017], [2.41, 3.717, 3.641], [10.028, 1.962, 13.909], [11.132, 10.708, 4.872], [11.8, 8.683, 2.128], [2.567, 13.881, 1.044], [5.361, 11.568, 11.988], [3.116, 9.898, 2.358], [3.038, 13.068, 11.678], [10.588, 12.51, 13.566], [0.628, 0.421, 10.371], [8.05, 12.885, 9.937], [4.962, 3.506, 1.158], [2.401, 0.355, 4.45], [5.515, 7.298, 8.997], [12.286, 4.883, 0.318], [13.25, 7.369, 9.327], [2.655, 7.558, 7.839], [11.42, 0.171, 10.093], [2.538, 1.988, 13.02], [9.045, 6.396, 0.101], [7.209, 14.151, 12.312], [14.047, 11.815, 2.188], [4.944, 1.243, 9.878], [11.425, 2.471, 3.451], [1.603, 5.016, 11.047], [7.782, 0.738, 0.601], [13.698, 13.677, 9.065], [4.537, 8.039, 11.839], [6.668, 9.683, 7.111], [8.477, 7.17, 11.009], [13.71, 14.391, 3.082], [1.846, 3.649, 7.756], [0.266, 9.242, 4.917], [7.468, 4.085, 9.145], [5.284, 0.891, 2.277], [4.637, 10.543, 14.537], [3.261, 11.274, 6.185], [14.425, 3.286, 3.402], [13.259, 2.677, 12.36], [8.598, 7.933, 4.71], [13.575, 10.987, 6.281], [9.72, 7.666, 7.359], [5.647, 12.819, 3.004], [5.26, 9.13, 3.888], [13.859, 3.444, 7.321], [6.478, 5.116, 2.954], [1.159, 9.951, 14.143], [8.852, 1.492, 11.438], [7.97, 12.451, 4.474], [5.354, 12.012, 7.857], [12.4, 6.917, 12.035], [11.513, 10.474, 10.304], [14.33, 13.576, 13.081], [7.083, 8.028, 1.807], [0.355, 14.633, 6.311], [9.525, 14.759, 3.831], [7.87, 0.793, 7.446], [12.097, 0.502, 1.022], [10.172, 11.915, 7.207], [10.767, 4.128, 9.546]]}}, "structure_relaxed_by_dft": {"cubic_cell_side_angstrom": 15.138, "positions_angstrom": {"As": [[7.397, 6.908, 13.434], [8.54, 9.905, 8.695], [8.797, 3.915, 1.69], [11.074, 5.558, 12.203], [3.754, 14.697, 14.3], [1.329, 6.176, 13.55], [5.071, 2.884, 6.305], [10.678, 6.875, 3.633], [14.3, 5.952, 4.162], [6.593, 12.0, 0.666], [7.417, 2.796, 5.581], [13.978, 7.281, 1.981], [7.765, 2.791, 14.853], [5.181, 0.422, 6.2], [12.116, 10.368, 12.688], [14.002, 5.116, 9.778], [3.891, 15.008, 8.211], [8.25, 4.804, 6.847], [5.221, 3.557, 8.746], [9.909, 14.981, 6.174], [2.003, 6.57, 2.082], [0.834, 2.109, 0.513]], "Ge": [[10.528, 12.993, 10.934], [14.066, 1.104, 14.384], [4.613, 5.679, 11.235], [0.272, 12.724, 15.021], [15.115, 4.257, 14.502], [1.834, 1.252, 7.921]], "Te": [[0.263, 8.319, 6.624], [2.885, 9.682, 9.784], [12.345, 6.818, 5.636], [1.422, 11.613, 8.571], [14.569, 10.835, 11.834], [3.377, 5.694, 4.155], [11.177, 2.053, 6.796], [5.97, 6.127, 6.675], [6.008, 3.93, 12.436], [8.793, 9.175, 13.58], [3.502, 6.084, 15.112], [8.416, 10.124, 1.16], [1.694, 3.508, 3.249], [10.114, 2.474, 13.648], [11.149, 10.797, 5.338], [11.866, 8.818, 2.289], [2.143, 14.047, 1.121], [5.024, 11.704, 12.389], [2.591, 9.107, 2.528], [2.91, 13.475, 12.114], [10.849, 12.543, 13.475], [0.655, 0.79, 10.181], [8.008, 13.119, 10.167], [4.797, 3.186, 1.019], [2.392, 1.038, 4.3], [5.632, 7.23, 9.322], [12.978, 5.421, 0.417], [13.932, 7.725, 9.812], [2.735, 7.821, 7.668], [11.574, 0.151, 10.035], [2.776, 2.032, 13.857], [9.412, 6.112, 0.424], [7.401, 14.153, 12.836], [13.681, 12.249, 1.758], [4.868, 1.337, 10.131], [10.868, 3.265, 4.301], [2.053, 5.054, 11.297], [7.81, 0.267, 0.55], [13.997, 14.229, 8.941], [5.101, 8.03, 12.316], [6.397, 9.804, 7.158], [9.01, 7.034, 11.319], [13.631, 14.815, 2.744], [2.034, 3.869, 7.561], [0.146, 10.416, 4.745], [7.778, 3.928, 9.261], [5.418, 0.7, 2.048], [4.554, 10.664, 14.921], [3.111, 11.882, 6.358], [13.63, 3.416, 3.702], [13.71, 3.027, 12.65], [8.743, 8.089, 4.979], [13.513, 12.146, 5.937], [9.685, 7.822, 7.612], [5.876, 12.575, 3.144], [4.955, 8.582, 3.84], [14.468, 4.277, 7.304], [6.513, 4.679, 2.874], [0.836, 10.324, 14.158], [8.818, 1.161, 11.598], [8.535, 12.705, 3.861], [5.393, 12.335, 7.836], [13.272, 7.065, 12.446], [11.601, 10.777, 10.058], [14.47, 14.091, 13.001], [6.986, 7.599, 1.947], [0.328, 0.254, 6.036], [9.483, 0.254, 3.635], [7.645, 0.807, 7.34], [11.989, 0.855, 0.832], [9.773, 11.959, 7.512], [11.398, 4.65, 9.755]]}}, "structure_as_vasp_had_left_it": {"cubic_cell_side_angstrom": 15.121, "positions_angstrom": {"As": [[7.115, 7.053, 13.329], [8.847, 10.142, 8.491], [8.852, 4.245, 1.532], [10.576, 5.521, 12.084], [3.867, 14.78, 14.039], [0.87, 6.118, 13.52], [5.011, 3.12, 6.229], [10.686, 6.864, 3.401], [14.355, 5.881, 3.948], [6.809, 12.201, 0.637], [7.377, 2.82, 5.629], [13.864, 6.937, 1.652], [7.577, 3.072, 14.868], [4.759, 0.669, 5.952], [11.954, 10.293, 12.827], [13.676, 4.897, 9.883], [3.808, 15.087, 8.095], [8.188, 4.856, 6.853], [5.057, 3.697, 8.684], [10.063, 0.218, 6.468], [1.89, 6.958, 2.23], [0.884, 2.159, 0.335]], "Ge": [[10.588, 12.998, 10.938], [14.103, 0.888, 14.435], [4.326, 5.771, 11.306], [0.548, 12.561, 0.034], [14.768, 4.064, 14.296], [1.699, 1.217, 8.142]], "Te": [[0.175, 7.572, 6.876], [2.452, 9.81, 9.873], [12.316, 6.6, 5.404], [1.404, 11.785, 8.254], [14.502, 10.562, 12.067], [3.517, 5.973, 4.083], [10.874, 2.773, 6.461], [5.938, 6.315, 6.772], [5.923, 4.088, 12.376], [8.638, 9.295, 13.332], [2.874, 5.747, 0.101], [8.649, 10.395, 1.147], [2.162, 3.476, 3.221], [10.243, 2.087, 14.057], [11.337, 10.998, 4.975], [12.022, 8.745, 2.062], [2.497, 13.977, 1.012], [5.526, 11.781, 12.312], [2.955, 9.412, 2.278], [3.227, 13.308, 11.925], [10.708, 12.573, 13.493], [0.727, 0.398, 10.413], [8.114, 13.203, 10.058], [5.152, 3.326, 1.152], [2.342, 0.881, 4.504], [5.5, 7.374, 9.454], [12.62, 5.004, 0.396], [13.651, 7.536, 9.771], [2.71, 7.746, 8.024], [11.646, 0.155, 10.094], [2.547, 1.916, 13.412], [9.235, 6.442, 0.11], [7.531, 14.429, 12.567], [14.153, 12.108, 2.115], [4.843, 1.406, 10.008], [11.216, 3.052, 3.766], [1.794, 4.968, 11.325], [8.005, 0.614, 0.493], [13.961, 14.035, 9.0], [4.55, 8.12, 12.401], [6.596, 9.999, 7.159], [8.663, 7.233, 11.16], [13.961, 14.733, 2.908], [1.777, 3.818, 7.767], [0.269, 9.596, 4.96], [7.602, 4.076, 9.293], [5.479, 0.758, 2.195], [4.896, 10.721, 14.81], [3.295, 11.798, 6.228], [14.059, 3.269, 3.619], [13.429, 2.617, 12.56], [8.755, 7.91, 4.869], [13.791, 11.321, 6.349], [9.883, 7.972, 7.474], [5.786, 12.817, 3.025], [5.058, 8.768, 3.939], [14.139, 3.771, 7.513], [6.663, 5.022, 2.892], [0.982, 10.12, 14.316], [9.088, 1.519, 11.596], [8.068, 12.727, 4.587], [5.37, 12.443, 7.912], [12.811, 6.881, 12.4], [11.756, 10.751, 10.196], [14.518, 13.792, 13.146], [7.166, 7.938, 1.914], [0.24, 0.146, 6.249], [9.584, 15.036, 3.893], [7.661, 0.845, 7.363], [12.116, 0.459, 0.988], [10.2, 12.148, 7.207], [11.086, 4.485, 9.712]]}}, "notes_on_the_results": {"why_null": "Values of youngs_modulus_gpa, bulk_modulus_gpa and shear_modulus_gpa that aren't known to be sound are left out."}, "run_times": ["melt and quench on a learned NEP in LAMMPS, and an anneal on PET-MAD-S 1.6, 6 runs (100 atoms): 648 to 704 s each on 4 vCPUs (Intel Xeon).", "r²SCAN+rVV10 relaxation in our DFT code, 6 runs (100 atoms): 101 to 273 s each on 8 vCPUs (AMD EPYC, Intel Xeon).", "r²SCAN optical spectrum and HSE06 levels in our DFT code, 6 runs (100 atoms): 128 to 411 s each on 16 vCPUs (AMD EPYC, Intel Xeon)."]}